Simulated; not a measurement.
{"formula": "KRuTeO6", "space_group": "P312", "property": "relaxed structure and formation energy", "method": {"name": "r²SCAN", "program": "dft", "known_error": "On oxides and halides in our tests, it missed measured formation enthalpies by 0.07 eV per atom and volumes by 1% on average. Its competing phases and elements may have used any of our builds. Put on one zero, their energies agreed within 0.13 meV per atom in nine of ten, but about one magnetic run in fifty ended in another state."}, "notes": ["A learned potential took the relaxation's first steps, and DFT finished it. No distortion of lower symmetry was looked for, except any that an order of spins or orbitals brings, so the crystal may be unstable against one.", "The values with spin–orbit coupling rest on a further run, with no atom moved and the spins started along c. All the others leave it out.", "The hull is built from a list of measured and predicted phases of these elements, in the same method. Most of those were relaxed by a learned potential and then loosely by DFT, which in a few left the potential's cell as it was.", "In our tests the cohesive energies of 22 transition metals missed by 0.4 eV per atom on average, and a compound carries its elements' errors in proportion.", "The formation energy is relative to bcc K, hcp Ru, trigonal Te and O₂ molecules.", "Its gap is called direct or indirect in the zone of the magnetic cell, which is twice as large as the crystal's primitive cell and folds its bands.", "The magnetic orders were compared without spin–orbit coupling, which is strong on Ru, and can change which is lowest.", "r²SCAN can choose the wrong magnetic order, or give one to a crystal that really has none."], "caution": "Some of these results are doubtful; see the notes after them.", "structure": {"cell": {"a": 5.19, "c": 5.983}, "sites": [["K", "1a", 0, 0, 0], ["Ru", "1d", "1/3", "2/3", 0.5], ["Te", "1f", "2/3", "1/3", 0.5], ["O", "6l", 0.3793, 0.0019, 0.6799]], "relaxed_in": "r²SCAN", "before_relaxation": {"source": "a calculated one from the Alexandria database", "space_group": "P312", "cell": {"a": 5.274, "c": 6.061}, "sites": [["K", "1a", 0, 0, 0], ["Ru", "1d", "1/3", "2/3", 0.5], ["Te", "1f", "2/3", "1/3", 0.5], ["O", "6l", 0.3817, 0.0011, 0.6814]]}}, "values": {"formation_energy_eV_per_atom": -1.288, "energy_above_hull_meV_per_atom": 0, "cohesive_energy_eV_per_atom": 4.23, "band_gap_eV": 1.06, "gap_is_direct": false, "least_direct_gap_eV": 1.11, "density_g_per_cm3": 4.33, "volume_Å3_per_atom": 15.51, "magnetic_order": "antiferromagnetic", "kind_of_order_is_decided_in_this_method": true, "net_moment_μB_per_formula_unit": 0.0, "formation_energy_with_spin_orbit_eV_per_atom": -1.28, "band_gap_with_spin_orbit_eV": 1.04, "dimensions_of_bonding": 3, "is_polar": false, "nearest_neighbours_Å": {"Te–O": 1.94, "Ru–O": 1.96, "K–O": 2.74}, "neighbours": {"K": "6 O at 2.74 Å [KO₆ octahedron, angles 77 to 104°]", "Ru": "6 O at 1.96 Å [RuO₆ octahedron, angles 79 to 97°]", "Te": "6 O at 1.94 Å [TeO₆ octahedron, angles 80 to 97°]", "O": "1 Te at 1.94 Å, 1 Ru at 1.96 Å (Te–O–Ru 100°) and 1 K at 2.74 Å"}, "lowest_mixture_of_other_formulas": [{"formula": "K2RuTe3O12", "space_group": "R-3m", "share_of_atoms": 0.667, "formation_energy_eV_per_atom": -1.308, "structure_is_by_analogy": true}, {"formula": "K2Ru7O18", "space_group": "P-1", "share_of_atoms": 0.2, "formation_energy_eV_per_atom": -1.226, "structure_is_by_analogy": true}, {"formula": "KRuO4", "space_group": "I4_1/a", "share_of_atoms": 0.133, "formation_energy_eV_per_atom": -1.226, "structure_is_from": "the Materials Project"}], "energy_above_that_mixture_meV_per_atom": -7}, "notes_on_the_results": {"notes": ["Through its 6 O, Ru shares edges with 3 Te. Through its 6 O, Te shares edges with 3 Ru. That count leaves out K.", "Another structure of this formula, one built by analogy with a form of KIrTeO₆, in space group Imma, lies 4 meV per atom above the crystal, which counts as a tie, and its volume is about 8% smaller.", "A non-collinear magnetic order, of which none was calculated, is likely to be lower.", "Without a U, the gap in r²SCAN of a compound with moments on an open d shell can be several times too narrow."]}, "run_times": {"relaxation_and_ground_state": ["The learned potential PET-MAD, first guess at the structure, which DFT may not use (9 atoms): 13 s on 4 vCPUs (AMD EPYC).", "r²SCAN single point, 9 runs: from 10 s (9 atoms, 5×5×5 k-mesh, light settings) to 43 s (9 atoms, 8×8×8 k-mesh, spin-polarised) on 4 vCPUs (Intel Xeon), summing to 3.2 min.", "r²SCAN single point, 3 runs (18 atoms, spin-polarised): from 12 s (90 k-points, light settings) to 17 s (96 k-points, light settings) on 16 vCPUs, summing to 41 s.", "r²SCAN relaxation, 2 runs (spin-polarised, 5 steps): 12 s (9 atoms, 150 k-points) and 18 s (18 atoms, 36 k-points) on 16 vCPUs (Intel Xeon).", "r²SCAN single point with band energies, 2 runs (18 atoms, 147 k-points, spin-polarised): 46 s (bands at 26 k-points) and 58 s (bands at 80 k-points) on 16 vCPUs (Intel Xeon).", "r²SCAN single point with band energies (18 atoms, 24 k-points, bands at 9 k-points, spin-polarised): 39 s on 4 vCPUs (Intel Xeon).", "r²SCAN+SOC single point with band energies (18 atoms, 24 k-points, bands at 9 k-points): 28 s on 16 vCPUs (Intel Xeon).", "Together these used 70 vCPU-minutes."]}}